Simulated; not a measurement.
{"formula": "Ba2SrO3", "space_group": "Immm", "property": "point defect", "of": {"defect": "interstitial O"}, "method": {"name": "r²SCAN supercell at one k-point, searched from several starting structures in PBEsol, relaxed in VASP, given its energies by single points in our DFT code, corrected for its size, and set against HSE06's band edges", "program": "VASP 6.6.1 for the supercells' structures, with our DFT code for their energies, our DFT code for the band edges and the permittivity, and pydefect 0.10.1 for the correction", "known_error": "This sort of defect wasn't checked systematically, but donors' levels deeper than 0.1 eV were 0.4 eV from measured ones on average, and anion vacancies' 0.6 eV; formation energies were 0.5 eV off for Schottky and Frenkel pairs, nearly all in halides, and a like calculation of neutral oxygen vacancies was 0.8 eV off. All those tests but the oxygen vacancies' had VASP's energies for the supercells, and not our DFT code's. The cells weren't relaxed again in our DFT code, which would usually change the energies only slightly."}, "notes": ["Charges from 0 to −2 were calculated, in a supercell of 54 atoms whose images lie 11.4 Å apart. There, at one mean-value k-point, away from Γ, VASP relaxed nine defect structures with PBEsol, and then, with r²SCAN, the best at each charge that the defect held. A relaxation stops, often at its first step in the second functional, once it is predicted to gain under 4 meV more in the first or 8 meV in the second, and that gain is counted. One that runs out of steps may have up to 50 meV left. The size correction (after Kumagai and Oba) uses a static permittivity of 35 to 44 by axis.", "Only its likeliest places were calculated, so a lower one may have been missed. Only the nearest neighbours are listed, so longer bonds may be left out. HSE06 often makes so wide a gap too narrow, by a few tenths of an eV or, in the widest, by over 2 eV, so levels may lie further from one edge or both than is given, and one just inside the true gap may be missed. The edges' error also passes into the formation energies of charged states, and of those with a shallow or localised carrier.", "The remaining notes are on the crystal's structure and ground state.", "The gap in r²SCAN is typically 20 to 30% too narrow, by our tests."], "caution": "Some of these results are doubtful; see the notes after them.", "structure": {"cell": {"a": 3.813, "b": 5.417, "c": 11.556}, "sites": [["Ba", "4i", 0, 0, 0.3346], ["Sr", "2a", 0, 0, 0], ["O", "2d", 0.5, 0, 0.5], ["O", "4j", 0.5, 0, 0.154]], "relaxed_in": "r²SCAN", "starting_structure": "a calculated one from the Alexandria database"}, "values": {"host_band_gap_eV": 3.54, "stable_charges": [0, -2], "further_charges_may_be_stable": true, "transition_levels": [{"charges": "0/-2", "above_valence_band_eV": 2.25, "below_conduction_band_eV": 1.29}], "formation_energy_with_fermi_level_at_valence_band_top_eV": {"0": 0.74, "-1": 3.51, "-2": 5.24}, "formation_energy_with_fermi_level_in_mid_gap_eV": 0.74, "growth_for_these_energies": {"favours_the_defect": "most", "chemical_potentials_from_elements_at_0_K_eV": {"O": -1.1}, "in_equilibrium_with": ["the phases into which the crystal would decompose, in its place", "O₂ gas at 1000 K and 1 bar"]}, "opposite_growth": {"chemical_potentials_from_elements_at_0_K_eV": {"O": -5.46}, "in_equilibrium_with": ["the phases into which the crystal would decompose, in its place", "solid BaO from the Materials Project", "solid Ba₂O from our own calculations"], "adds_to_formation_energy_eV": 4.36}}, "ground_state": {"method": "r²SCAN", "program": "our DFT code", "energy_above_hull_meV_per_atom": 21, "magnetic_order": "none"}, "notes_on_the_results": {"notes": ["Aligned by the mean electrostatic potential, HSE06's valence-band top lies 0.74 eV below r²SCAN's, and its conduction-band bottom 0.31 eV above r²SCAN's, whose gap is 2.50 eV with the supercell's settings. Unless it is said below, a deep level stays put while those edges move, so its depth changes by that edge's shift.", "The formation energies and levels are from single points in our DFT code with r²SCAN, at the same k-point, on the structures that VASP relaxed: the perfect cell's and the defect's at charges of 0, −1 and −2. The elements' energies are our DFT code's too, as the chemical potentials are. The structures, the spins and the orbitals that decide which states count are VASP's. So are r²SCAN's own gap and band edges above.", "The level (0/−2) takes more than one electron at once (negative U), and there the charge −1 lies 0.51 eV higher.", "At a charge of −2, it has 1 Sr at 2.25 Å and 3 Ba at 2.38 to 2.41 Å. At a charge of 0, it has 1 O at 1.45 Å, and one O atom has moved 0.7 Å away from it.", "These energies put the crystal 21 meV per atom above its competing phases of other formulas, which is within the functional's error, so it is taken as level with them, which narrows the chemical potentials' range or fixes them. From its element at 0 K, whatever else that would form, it costs 1.10 eV less.", "No run was made at a positive charge, since the search stops where PBEsol shows no level of the defect's own for more holes, so such a state isn't ruled out.", "O₂ is taken as no richer than at 1000 K and 1 bar, and all else is at 0 K. With the Fermi level less than 0.92 eV below the conduction-band bottom its energy is below zero, so it would form until it had pushed the Fermi level back.", "Another form of this crystal is 2 meV per atom lower, so this one may be unstable to a distortion that this supercell can't hold."]}, "run_times": {"this_property": ["Our DFT code, r²SCAN single point, 5 runs: from 7 s (6 atoms, 72 k-points) to 47 s (55 atoms, 1 k-point, spin-polarised, charged cell) on 4 vCPUs, summing to 1.8 min.", "Our DFT code, HSE06 single point (6 atoms, 72 k-points): 13 s on 16 vCPUs (AMD EPYC).", "Our DFT code, r²SCAN single point with band energies (6 atoms, 144 k-points, bands at 4 k-points): 7 s on 4 vCPUs (AMD EPYC).", "Our DFT code, r²SCAN DFPT Γ-point phonons, permittivity and Born charges with their ground state (6 atoms, 128 k-points, further k-points of its own for the field's response): 13 s on 16 vCPUs (AMD EPYC).", "pydefect, finite-size charge corrections, 8 runs: 2 to 3 s each on 4 vCPUs, summing to 17 s.", "Its runs, timed or not, include those on the perfect crystal, and any on an element, but not those behind its hull of competing phases."]}}